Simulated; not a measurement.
{"formula": "Cs2AgYF6", "space_group": "Fm-3m", "property": "effective masses", "method": {"name": "r²SCAN without spin–orbit coupling or phonons, as the bare bands' conductivity masses, averaged over each edge's carriers at 300 K", "program": "The DFT code and BoltzTraP2 26.3.1", "known_error": "We have no test on bands as narrow as its holes', whose masses depend strongly on the functional, and whose real carriers often hop as small polarons, while in our tests the electrons' masses of 12 semiconductors were 8% off HSE06's."}, "notes": ["The distance to the next band is the least at one k-point, among the states within 0.1 eV of the edge.", "Spin–orbit coupling splits a degenerate valence top, and in our tests on nine cubic crystals made the holes' density-of-states mass 1.8 times lighter.", "The remaining notes are on the crystal's structure and ground state.", "r²SCAN puts Cu's and Ag's filled d levels too high, so such a compound's gap is typically 1 to 2 eV too narrow, and can close."], "values": {"electron_mass_mₑ": 0.55, "electron_density_of_states_mass_mₑ": 0.54, "effective_density_of_conduction_states_at_300_K_per_cm3": 1e+19, "conduction_bottom_at": "Γ", "distance_to_the_next_conduction_band_eV": 2.23, "hole_mass_mₑ": 4.4, "hole_density_of_states_mass_mₑ": 21, "effective_density_of_valence_states_at_300_K_per_cm3": 2.5e+21, "valence_top_at": "L", "distance_to_the_next_valence_band_eV": 0.0}, "structure": {"cell": {"a": 9.222}, "sites": [["Cs", "8c", 0.25, 0.25, 0.25], ["Ag", "4a", 0, 0, 0], ["Y", "4b", 0.5, 0.5, 0.5], ["F", "24e", 0.2651, 0, 0]], "relaxed_in": "r²SCAN", "starting_structure": "a calculated one from the Materials Project"}, "ground_state": {"method": "r²SCAN", "program": "dft", "energy_above_hull_meV_per_atom": 3, "magnetic_order": "none"}, "notes_on_the_results": {"notes": ["Two bands meet at the valence top, to within 5 meV."]}, "run_times": {"this_property": ["r²SCAN single point with band energies, 3 runs (10 atoms, 4×4×4 k-mesh): from 10 s (bands at 1 k-point) to 25 s (bands at 83 k-points) on 4 vCPUs (Intel Xeon), summing to 46 s.", "r²SCAN single point with band energies, 3 runs (10 atoms, 4×4×4 k-mesh): from 6 s (bands at 123 k-points) to 11 s (bands at 320 k-points) on 16 vCPUs (AMD EPYC), summing to 25 s.", "BoltzTraP2, band interpolation and Boltzmann transport (10 atoms, 3 bands, 186 irreducible k-points): 5 s on 4 vCPUs (AMD EPYC).", "Together these used 10 vCPU-minutes."]}}